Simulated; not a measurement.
{"formula": "FeInGaF6", "space_group": "C2", "property": "a calculation that gave no result", "of": {"calculation": "piezoelectricity"}, "method": {"name": "piezoelectricity, for the crystal as relaxed in r²SCAN+U (U = 2.5 eV on Fe)", "program": "dft"}, "notes": ["Perturbation theory here doesn't take r²SCAN+U with spin. So this calculation moves atoms for the vibrations and the Born charges, and takes the electronic permittivity from HSE06, or failing that from PBEsol. It also repeats the whole in PBEsol, for comparison.", "The remaining notes are on the crystal's structure and ground state.", "The crystal's structure is within 0.1 Å of space group P312.", "In our tests on five chlorides and bromides, the gap in r²SCAN with a U was up to 1.5 eV too narrow. We have tested no fluoride, whose gap may be several eV too narrow.", "r²SCAN+U can choose the wrong magnetic order, or give one to a crystal that really has none.", "With a U, an order of the d orbitals can distort a crystal far more than it really does."], "caution": "The crystal's structure or ground state is in some doubt; see the notes after the results.", "structure": {"cell": {"a": 5.357, "b": 9.316, "c": 5.87, "beta": 90.08}, "sites": [["Fe", "2a", 0, 0, 0], ["In", "2b", 0, 0.6645, 0.5], ["Ga", "2a", 0, 0.3333, 0], ["F", "4c", 0.121, 0.1781, 0.8196], ["F", "4c", 0.1656, 0.47, 0.8154], ["F", "4c", 0.2027, 0.8473, 0.8228]], "relaxed_in": "r²SCAN+U (U = 2.5 eV on Fe)", "starting_structure": "a calculated one from the Alexandria database"}, "ground_state": {"method": "r²SCAN+U", "program": "dft", "energy_above_hull_meV_per_atom": 37, "magnetic_order": "ferromagnetic", "kind_of_order_is_decided_in_this_method": false}, "notes_on_the_results": {"notes": ["Under a small strain the magnetic atoms' orbitals changed their filling, so the response couldn't be followed.", "The remaining notes are on the crystal's structure and ground state.", "The crystal's relaxation began in space group P312 with 9 atoms in the primitive cell, and didn't keep that symmetry.", "The magnetic order is undecided, since the lowest states are too close to rank with confidence.", "The gap depends on the order: in r²SCAN+U and on the same k-points, another state, with opposed spins and no net moment, has a gap that is 0.06 eV wider."]}, "run_times": {"this_calculation": ["r²SCAN+U finite-difference Γ-point phonons with their ground state (9 atoms, 60 k-points, spin-polarised): 2.5 min on 16 vCPUs (AMD EPYC).", "r²SCAN+U single point with Berry-phase polarisation, 28 runs (9 atoms, 100 k-points, spin-polarised): 21 to 55 s each on 4 vCPUs (Intel Xeon), summing to 21 min.", "r²SCAN+U single point with Berry-phase polarisation (9 atoms, 5×5×5 k-mesh, spin-polarised): 26 s on 16 vCPUs (AMD EPYC).", "HSE06 single point (9 atoms, 3×3×3 k-mesh, spin-polarised): 2.1 min on 16 vCPUs (AMD EPYC).", "HSE06 DFPT permittivity and Born charges with their ground state (9 atoms, 3×3×3 k-mesh, further k-points of its own for the field's response, spin-polarised): 3.2 min on 16 vCPUs (AMD EPYC).", "Together these used 3.6 vCPU-hours."]}}